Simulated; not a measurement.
{"material": "amorphous SiO₂/largely crystalline HfO₂ with an oxide layer of 75% Ra and 25% Y", "family": "dipole layers between amorphous silica and largely crystalline hafnia", "design": {"dopant": "Ra", "codopant": "Y", "share": 25}, "added_cations_1e14_per_cm2": {"Ra": 5.44, "Y": 1.81}, "method": "Learned potentials made this structure. NEP89 quenched the two films, and PET-MAD relaxed them, and then, with every mass set to 25 u, melted the middle of the stack at 5000 K, held it at 3200 K for 4.5 ps, cooled it to 1400 K in 9 ps and then to 100 K, and relaxed it. r²SCAN at 500 eV (PAW, Γ point, dipole correction) then relaxed it for up to 12 steps, towards 0.12 eV/Å. Atoms tagged 0 stayed where the potentials put them, and those tagged 2 moved as one body. The undoped stacks' and crystalline oxides' values were calculated beforehand in the DFT code, with the same PAW files. A threshold shift is the vacuum step of a blank, which is the same stack with a layer of HfO₂, less this stack's.", "check_against_measurements": "This method missed its check: for six elements, differences between mean shifts were 0.32 V off, where 0.25 was allowed and predicting no change gives 0.44. That supports a large change's direction, and not its size. The other quantities are unchecked. No measured shift was compared for Ra. Measured with Y alone, in other stacks: −0.14 V for 0.1 nm of its oxide, and −0.22 V for 0.7 nm (Zheng et al., IEEE Transactions on Electron Devices, 2022).", "limits": "There is no silicon channel, gate metal or fixed charge, and the layer was put at the interface by hand. The potentials have no explicit long-range electrostatics. PET-MAD's energies favour large dipoles more than r²SCAN's do, so it probably exaggerates differences between layers. The slab's free faces can set its gap. The melt's height is fixed by an assumed volume for each oxide, which the added thickness mostly repeats.", "note": "This is one small glass. Its step scatters from glass to glass by 0.6 to 1.2 V, depending on the layer, so only the mean of many is a prediction. A state's shares are as the DFT code divides it among the atoms, and another division would give other shares.", "zero_of_the_shifts": "The blank only adds HfO₂ to HfO₂, which should shift nothing, yet its vacuum step lies 0.26 ± 0.05 V from that of the stack with no layer, for an unknown cause. So the zero of these shifts is unsure by about that much, and those from the blank were mostly more negative than the measured ones.", "threshold_shift_of_all_cells_V": {"mean": -0.952, "standard_error": 0.089, "cells": 128, "mean_from_the_stack_with_no_layer": -0.687}, "r2SCAN": {"vacuum_step_hafnia_less_silica_eV": -2.635, "slab_gap_eV": 2.591, "highest_filled_state_shares": {"O": 0.94, "Si": 0.04, "Hf": 0.0, "Y": 0.0, "Ra": 0.02}, "lowest_empty_state_shares": {"O": 0.52, "Si": 0.0, "Hf": 0.37, "Y": 0.0, "Ra": 0.11}, "threshold_shift_V": 1.042, "largest_force_left_eV_per_angstrom": 0.032, "dopants": {"Ra": {"effective_coordination_number": 5.08, "oxygen_bond_angstrom": 2.741, "share_of_its_oxygens_on_Si": 0.54, "share_of_its_oxygens_on_Hf": 0.54}, "Y": {"effective_coordination_number": 5.66, "oxygen_bond_angstrom": 2.272, "share_of_its_oxygens_on_Si": 0.33, "share_of_its_oxygens_on_Hf": 0.58}}, "Si_O_Si_bridges": 43, "oxygens_on_one_Si": 10, "O_O_bonds": 0}, "structure_from_the_learned_potentials": {"cell_angstrom": [10.5, 10.5, 30.0], "elements": "O O O Si O O Si O O Si Si Si O O Si Si O Si O Si O Si Si Si O O Si O Si O O O Si Si O O Si O O Si O O Si O O O O O O O O O O Si O Si Si O O Si O O O O O O O O Si O O O O O O O Hf Hf Hf Hf Hf Hf O Hf O Hf O O O O Hf O Hf O O O Hf O O Hf O O O O O O Hf Hf O O O O Hf Hf O O O O O O O O O O Hf O O O O O Hf Hf Hf Hf O Hf O Hf O O O O O Hf Y Ra Ra O O O Ra Ra O Ra O Ra O O O Y O", "tags": "10010000100000111011110111110010001010000100001011110011000110000111010121122221211111121222112222112211111121212121211121222121221122221212122111111111111111111", "positions_angstrom": [[2.792, 8.054, 14.072], [1.394, 6.51, 7.531], [8.62, 4.161, 5.273], [0.728, 6.452, 10.986], [8.257, 10.079, 8.813], [5.277, 7.773, 5.745], [3.845, 8.242, 6.313], [9.301, 0.424, 6.712], [9.795, 5.87, 16.884], [4.896, 7.31, 9.024], [1.675, 0.043, 8.899], [8.517, 4.153, 8.401], [9.757, 8.275, 7.445], [2.667, 0.768, 7.862], [8.498, 9.446, 10.397], [5.554, 2.461, 13.958], [6.588, 1.294, 14.281], [6.628, 7.547, 6.599], [4.286, 5.895, 9.578], [0.657, 0.091, 11.551], [3.942, 1.982, 9.96], [8.365, 6.175, 10.903], [4.367, 3.67, 6.316], [3.886, 6.865, 13.694], [8.182, 7.768, 10.539], [9.85, 5.853, 11.616], [7.524, 4.67, 13.367], [1.299, 7.488, 12.048], [2.022, 5.938, 6.148], [6.277, 7.185, 8.166], [5.075, 8.345, 10.193], [3.202, 4.806, 6.182], [3.911, 0.792, 6.851], [8.727, 9.536, 7.363], [6.115, 2.817, 10.104], [3.847, 7.892, 7.917], [1.308, 8.36, 13.417], [3.892, 2.138, 5.893], [4.679, 3.568, 7.905], [0.535, 7.675, 8.251], [0.061, 2.708, 6.442], [4.871, 1.952, 12.523], [7.195, 4.681, 5.944], [7.486, 8.92, 6.531], [1.434, 8.998, 8.495], [0.747, 5.16, 5.431], [1.28, 9.886, 12.919], [3.81, 9.864, 6.07], [0.132, 7.037, 9.643], [7.697, 10.254, 11.552], [7.358, 5.714, 12.103], [10.086, 9.582, 10.8], [7.202, 4.192, 7.482], [10.064, 4.243, 6.093], [8.617, 3.508, 13.151], [3.563, 5.55, 10.959], [5.148, 2.332, 8.834], [7.341, 6.294, 5.882], [0.371, 0.977, 8.698], [4.765, 2.759, 11.119], [1.943, 0.128, 10.511], [2.702, 7.331, 5.559], [9.688, 4.899, 7.544], [8.979, 2.593, 8.518], [5.714, 4.137, 5.466], [1.938, 5.394, 10.791], [4.111, 4.156, 11.527], [8.264, 5.078, 9.712], [9.943, 1.676, 7.566], [3.892, 6.648, 12.098], [5.21, 1.019, 7.847], [3.231, 5.541, 17.246], [10.047, 0.875, 24.727], [4.846, 4.38, 19.119], [10.209, 4.533, 21.079], [1.298, 3.268, 22.711], [3.051, 4.685, 23.192], [1.298, 2.022, 24.298], [8.304, 7.267, 24.302], [8.163, 7.95, 20.619], [6.55, 4.686, 23.191], [8.359, 3.733, 20.523], [3.121, 9.473, 20.971], [8.387, 0.616, 20.344], [6.834, 8.005, 19.065], [3.023, 5.415, 19.251], [4.419, 6.914, 19.552], [8.309, 8.516, 22.719], [9.862, 2.063, 20.435], [1.3, 5.796, 22.911], [10.051, 9.931, 23.205], [1.302, 8.517, 22.718], [1.198, 3.033, 20.695], [9.888, 7.882, 19.44], [10.054, 8.563, 24.681], [3.049, 8.565, 24.675], [8.299, 2.02, 24.297], [3.048, 3.318, 24.667], [3.312, 5.487, 14.372], [6.262, 5.907, 19.522], [10.048, 3.316, 24.672], [4.799, 0.547, 22.908], [1.459, 10.014, 18.905], [9.373, 0.438, 15.217], [6.824, 9.781, 21.026], [4.657, 9.61, 18.826], [5.141, 8.553, 20.533], [3.313, 4.164, 15.808], [4.801, 5.8, 22.904], [1.409, 4.073, 18.986], [6.547, 3.316, 24.662], [4.492, 1.805, 18.892], [3.048, 9.933, 23.201], [8.084, 4.9, 16.635], [3.054, 6.122, 24.72], [8.504, 0.21, 18.501], [8.302, 0.543, 22.912], [8.167, 3.048, 16.134], [7.976, 5.537, 14.69], [8.702, 3.939, 18.581], [3.049, 0.877, 24.723], [6.449, 4.412, 21.039], [1.297, 0.545, 22.914], [4.797, 3.273, 22.708], [6.549, 9.934, 23.2], [6.983, 2.091, 20.306], [6.551, 6.123, 24.719], [2.812, 1.791, 20.758], [8.305, 3.268, 22.71], [8.302, 5.796, 22.908], [3.217, 0.328, 19.41], [4.843, 2.977, 20.517], [4.798, 2.023, 24.292], [4.802, 7.269, 24.298], [10.05, 6.121, 24.724], [10.051, 4.683, 23.196], [6.399, 7.107, 21.275], [1.301, 7.268, 24.303], [1.698, 6.874, 19.743], [6.552, 8.565, 24.672], [3.07, 4.345, 21.036], [4.8, 8.522, 22.716], [6.547, 0.876, 24.721], [1.044, 8.688, 20.37], [10.27, 5.732, 19.005], [0.214, 5.03, 14.088], [10.334, 1.966, 17.015], [5.246, 7.458, 14.248], [10.462, 1.415, 12.071], [0.211, 7.816, 14.426], [9.567, 8.756, 16.481], [6.488, 1.373, 17.131], [9.839, 9.72, 21.091], [5.258, 9.54, 12.212], [6.505, 5.761, 17.486], [4.843, 7.735, 16.787], [4.558, 2.667, 15.242], [8.292, 5.937, 20.057], [6.077, 3.97, 13.642], [8.687, 1.26, 13.328], [1.596, 3.431, 15.708]]}, "structure_after_r2SCAN": {"cell_angstrom": [10.5, 10.5, 30.0], "elements": "O O O Si O O Si O O Si Si Si O O Si Si O Si O Si O Si Si Si O O Si O Si O O O Si Si O O Si O O Si O O Si O O O O O O O O O O Si O Si Si O O Si O O O O O O O O Si O O O O O O O Hf Hf Hf Hf Hf Hf O Hf O Hf O O O O Hf O Hf O O O Hf O O Hf O O O O O O Hf Hf O O O O Hf Hf O O O O O O O O O O Hf O O O O O Hf Hf Hf Hf O Hf O Hf O O O O O Hf Y Ra Ra O O O Ra Ra O Ra O Ra O O O Y O", "tags": "10010000100000111011110111110010001010000100001011110011000110000111010121122221211111121222112222112211111121212121211121222121221122221212122111111111111111111", "positions_angstrom": [[2.938, 8.055, 14.0], [1.394, 6.51, 7.531], [8.62, 4.161, 5.273], [0.71, 6.408, 10.977], [8.257, 10.079, 8.813], [5.277, 7.773, 5.745], [3.845, 8.242, 6.313], [9.301, 0.424, 6.712], [9.959, 5.572, 16.754], [4.896, 7.31, 9.024], [1.675, 0.043, 8.899], [8.517, 4.153, 8.401], [9.757, 8.275, 7.445], [2.667, 0.768, 7.862], [8.484, 9.404, 10.392], [5.51, 2.35, 13.882], [6.508, 1.134, 14.108], [6.628, 7.547, 6.599], [4.279, 5.887, 9.541], [0.666, 0.001, 11.566], [3.882, 2.012, 9.905], [8.338, 6.141, 10.909], [4.367, 3.67, 6.316], [3.923, 6.764, 13.652], [8.172, 7.731, 10.538], [9.83, 5.8, 11.585], [7.51, 4.551, 13.317], [1.277, 7.359, 12.117], [2.022, 5.938, 6.148], [6.277, 7.185, 8.166], [5.089, 8.344, 10.18], [3.202, 4.806, 6.182], [3.911, 0.792, 6.851], [8.727, 9.536, 7.363], [6.087, 2.77, 10.132], [3.847, 7.892, 7.917], [1.388, 8.262, 13.461], [3.892, 2.138, 5.893], [4.679, 3.568, 7.905], [0.535, 7.675, 8.251], [0.061, 2.708, 6.442], [4.728, 1.912, 12.487], [7.195, 4.681, 5.944], [7.486, 8.92, 6.531], [1.434, 8.998, 8.495], [0.747, 5.16, 5.431], [1.286, 9.774, 12.924], [3.81, 9.864, 6.07], [0.147, 7.044, 9.649], [7.689, 10.212, 11.542], [7.337, 5.653, 12.104], [10.077, 9.526, 10.799], [7.202, 4.192, 7.482], [10.064, 4.243, 6.093], [8.548, 3.368, 13.02], [3.547, 5.533, 10.914], [5.148, 2.332, 8.834], [7.341, 6.294, 5.882], [0.371, 0.977, 8.698], [4.694, 2.737, 11.094], [1.936, 0.088, 10.514], [2.702, 7.331, 5.559], [9.688, 4.899, 7.544], [8.979, 2.593, 8.518], [5.714, 4.137, 5.466], [1.923, 5.357, 10.748], [4.088, 4.146, 11.507], [8.235, 5.06, 9.706], [9.943, 1.676, 7.566], [3.902, 6.626, 12.047], [5.21, 1.019, 7.847], [3.461, 5.242, 17.205], [10.344, 0.554, 24.63], [5.116, 4.09, 19.076], [10.507, 4.233, 20.985], [1.595, 2.947, 22.614], [3.347, 4.364, 23.095], [1.595, 1.702, 24.201], [8.6, 6.946, 24.205], [8.457, 7.657, 20.487], [6.847, 4.365, 23.094], [8.665, 3.441, 20.4], [3.424, 9.208, 20.893], [8.654, 0.332, 20.22], [7.109, 7.716, 18.983], [3.294, 5.117, 19.199], [4.697, 6.61, 19.521], [8.606, 8.196, 22.622], [10.145, 1.763, 20.318], [1.596, 5.475, 22.814], [10.348, 9.61, 23.108], [1.598, 8.196, 22.621], [1.483, 2.735, 20.582], [10.163, 7.598, 19.272], [10.351, 8.243, 24.584], [3.346, 8.244, 24.578], [8.596, 1.699, 24.2], [3.344, 2.997, 24.57], [3.215, 5.425, 14.295], [6.538, 5.61, 19.441], [10.345, 2.995, 24.575], [5.095, 0.226, 22.811], [1.76, 9.75, 18.778], [9.089, 0.089, 15.108], [7.114, 9.494, 20.946], [4.932, 9.304, 18.723], [5.433, 8.263, 20.428], [3.344, 4.016, 15.657], [5.098, 5.479, 22.806], [1.69, 3.77, 18.888], [6.844, 2.996, 24.565], [4.828, 1.483, 18.819], [3.344, 9.613, 23.104], [8.26, 4.573, 16.547], [3.351, 5.802, 24.623], [8.727, -0.115, 18.406], [8.598, 0.222, 22.815], [8.307, 2.747, 16.003], [8.027, 5.35, 14.664], [8.952, 3.651, 18.474], [3.346, 0.556, 24.626], [6.763, 4.12, 20.957], [1.594, 0.224, 22.816], [5.093, 2.952, 22.611], [6.846, 9.613, 23.103], [7.264, 1.804, 20.238], [6.848, 5.802, 24.622], [3.102, 1.504, 20.667], [8.602, 2.947, 22.613], [8.599, 5.475, 22.811], [3.516, 0.034, 19.328], [5.177, 2.65, 20.403], [5.094, 1.702, 24.195], [5.099, 6.948, 24.201], [10.347, 5.8, 24.627], [10.348, 4.362, 23.099], [6.708, 6.824, 21.192], [1.598, 6.947, 24.206], [1.968, 6.59, 19.633], [6.849, 8.244, 24.575], [3.315, 4.057, 20.973], [5.097, 8.201, 22.619], [6.844, 0.556, 24.624], [1.294, 8.407, 20.183], [10.544, 5.435, 18.81], [0.263, 4.865, 13.969], [10.502, 1.495, 16.818], [5.323, 7.21, 14.237], [10.485, 1.316, 12.12], [0.392, 7.698, 14.554], [9.14, 8.276, 16.256], [6.692, 0.939, 16.826], [10.119, 9.413, 20.987], [5.141, 9.531, 12.227], [6.75, 5.506, 17.436], [4.957, 7.441, 16.753], [4.562, 2.476, 15.206], [8.6, 5.648, 19.965], [6.048, 3.866, 13.634], [8.621, 1.104, 13.224], [1.647, 3.266, 15.626]]}, "run_times": ["melt and quench of 2 cells with the learned potential PET-MAD, 64 runs (161 atoms): 4,298 to 8,013 s each on 4 vCPUs (AMD EPYC).", "r²SCAN relaxation, 128 runs (161 atoms): 317 to 2,439 s each on 16 vCPUs (AMD EPYC, Intel Xeon).", "HSE06 single point, 4 runs (161 atoms): 705 to 939 s each on 16 vCPUs (AMD EPYC, Intel Xeon)."]}